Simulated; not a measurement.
{"formula": "LiAc2IrO6", "space_group": "P2_1/c", "property": "Mössbauer parameters", "of": {"nucleus": "193Ir"}, "method": {"name": "r²SCAN", "program": "dft", "known_error": "These runs use the DFT code's usual PAW data, as the ground state did."}, "notes": ["The hyperfine field rests on the calculated magnetic order, leaves out its orbital and dipolar parts, which can be as large, and isn't given as a value. It has hardly been tested at this nucleus, and may be several times off.", "Spin–orbit coupling is left out, which can move the gradients at and beside Ir. In our tests it moved some heavy elements' by next to nothing, and Bi's in Bi₂Se₃ by over half.", "The gradients are those of the magnetic state, whose order, uneven filling of the orbitals or slight distortion can give a site a gradient or an asymmetry that the structure's symmetry forbids.", "The gradient at Ir depends on how its open d shell is filled, which spin–orbit coupling, left out here, can change. In our tests on four salts of Fe with nearly degenerate d orbitals, the splittings were mostly 1.6 to 3 times too large.", "Where the asymmetry is near 1, the signs and Vzz's axis say little.", "The remaining notes are on the crystal's structure and ground state.", "The ground state's two gaps alone don't show whether spin–orbit coupling has inverted the bands.", "Without a U, r²SCAN can turn an insulating oxide or halide with moments into a metal.", "The magnetic orders were compared without spin–orbit coupling, which is strong on Ir, and can change which is lowest.", "r²SCAN can give a metal moments that are too large, or that the real one lacks, and can choose the wrong order."], "caution": "The crystal's structure or ground state is in some doubt; see the notes after the results.", "values": {"sites": {"Ir": {"isomer_shift_mm_per_s": 0.11, "quadrupole_splitting_mm_per_s": 3.8, "Vzz_1e21_V_per_m2": 21.8, "asymmetry": 0.92, "Vzz_axis": "at 36° to its shortest bond (to O)", "contact_hyperfine_field_T": null}}}, "structure": {"cell": {"a": 5.692, "b": 5.597, "c": 9.838, "beta": 125.63}, "sites": [["Li", "2a", 0, 0, 0], ["Ac", "4e", 0.2513, 0.0201, 0.7487], ["Ir", "2d", 0.5, 0, 0.5], ["O", "4e", 0.2017, -0.0021, 0.2566], ["O", "4e", 0.2637, 0.7226, 0.0297], ["O", "4e", 0.3087, 0.2367, 0.0292]], "relaxed_in": "r²SCAN", "starting_structure": "a guess, made by putting other elements into another crystal's structure, and relaxing or resizing it with learned potentials"}, "ground_state": {"method": "r²SCAN", "program": "dft", "energy_above_hull_meV_per_atom": 0, "magnetic_order": "ferromagnetic"}, "notes_on_the_results": {"notes": ["The parameters are for atoms at rest. Velocities are for the γ ray of 73 keV. The splitting has the sign of eQVzz, for the ground level's tabulated quadrupole moment Q of +751 mb (Stone, IAEA, INDC(NDS)-0833, 2021).", "At Ir the calculation gives a contact hyperfine field of −58.8 T, counted as positive along the crystal's net spin moment.", "By Löwdin's projections in the DFT code, Ir's d orbitals hold 6.78 electrons, and dxy + dx²−y² − (dxz + dyz)/2 − dz² is +0.32, with z along the axis of Vzz. These counts move charge from anions to cations, so they compare only between sites with like neighbours, and to about 0.03 electron. A positive imbalance makes Vzz more positive, but uneven p orbitals, which aren't counted, often outweigh it.", "The isomer shift is against Ir metal, from the density at the nucleus by a straight line that is fitted to the measured shifts of 7 sites. So few sites make the known error itself unsure, and five of them are complex ions, which we calculated in salts of our own choice.", "The remaining notes are on the crystal's structure and ground state.", "By the formula's charges, its Ir has four 5d electrons, and in an octahedron spin–orbit coupling usually leaves such an ion with no moment (J = 0). So the real crystal may well have no moments on Ir, and no order of them. In our tests K₂OsBr₆ and Ba₂YIrO₆ kept their moments even with the coupling, though both are really non-magnetic (Warzanowski et al., doi:10.1103/PhysRevB.108.125120, 2023; and Hammerath et al., arXiv:1707.06027, 2017)."]}, "run_times": {"this_property": ["r²SCAN single point with electric field gradients (20 atoms, 756 k-points, spin-polarised): 3.9 min on 16 vCPUs (Intel Xeon).", "r²SCAN single point with electric field gradients on a coarser k-mesh as a check (20 atoms, 350 k-points, spin-polarised): 2.1 min on 16 vCPUs (Intel Xeon).", "r²SCAN single point (20 atoms, 512 k-points, spin-polarised): 3.9 min on 16 vCPUs (Intel Xeon).", "Together these used 2.6 vCPU-hours."]}}